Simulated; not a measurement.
{"formula": "Ba3Fe3N5", "space_group": "P-1", "property": "magnetic ground state among collinear orders", "method": {"name": "r²SCAN", "program": "dft", "known_error": "On metals of V to Ni other than oxides and halides in our tests, it told rightly whether a magnet has a net moment or is an antiferromagnet in 82 of 96, made strong magnets' net moments 14% too large on average, and gave moments to 13 of 22 that have no magnetic order. Its competing phases and elements may have used one too. Put on one zero, their energies agreed within 0.13 meV per atom in nine of ten, but about one magnetic run in fifty ended in another state."}, "notes": ["The moments are spins alone, and a site's is that within a sphere whose radius is about 0.4 of its atom's shortest bond.", "A label such as Fe1 counts that element's sites, in the structure's order.", "r²SCAN can give a metal moments that are too large, or that the real one lacks, and can choose the wrong order."], "caution": "Some of these results are doubtful; see the notes after them.", "structure": {"cell": {"a": 5.891, "b": 7.946, "c": 8.96, "alpha": 105.01, "beta": 105.19, "gamma": 102.65}, "sites": [["Ba", "2i", 0.172, 0.3673, 0.3836], ["Ba", "2i", 0.2118, 0.2268, 0.7368], ["Ba", "2i", 0.2627, 0.9256, 0.1191], ["Fe", "2i", 0.1819, 0.4829, 0.0901], ["Fe", "2i", 0.4004, 0.8367, 0.4866], ["Fe", "2i", 0.4125, 0.6727, 0.8289], ["N", "2i", 0.1758, 0.5722, 0.9127], ["N", "2i", 0.2506, 0.2544, 0.0605], ["N", "2i", 0.2708, 0.0207, 0.438], ["N", "2i", 0.3449, 0.6583, 0.2952], ["N", "2i", 0.3346, 0.7328, 0.6433]], "relaxed_in": "r²SCAN", "starting_structure": "a calculated one from the Materials Project"}, "values": {"magnetic_order": "antiferromagnetic", "kind_of_order_is_decided_in_this_method": true, "net_moment_μB_per_formula_unit": 0.0, "site_moments_μB": {"Fe1": [2.75, -2.75], "Fe2": [2.39, -2.39], "Fe3": [2.41, -2.41], "N1": [0.03, -0.03], "N2": [0.04, -0.04]}, "list_of_orders": [{"order": "the ground state's order (spins opposed in all of the Fe1–Fe1 pairs at 2.36 Å, all of the Fe2–Fe2 pairs at 2.44 Å, all of the Fe1–Fe3 pairs at 3.52 Å, all of the Fe1–Fe2 pairs at 3.58 Å and all of the Fe2–Fe3 pairs at 3.61 Å)", "energy_meV_per_magnetic_atom": -166}, {"order": "spins opposed in all of the Fe1–Fe1 pairs at 2.36 Å, all of the Fe2–Fe2 pairs at 2.44 Å, none of the Fe1–Fe3 pairs at 3.52 Å, all of the Fe1–Fe2 pairs at 3.58 Å and all of the Fe2–Fe3 pairs at 3.61 Å", "energy_meV_per_magnetic_atom": -150}, {"order": "spins opposed in none of the Fe1–Fe1 pairs at 2.36 Å, all of the Fe2–Fe2 pairs at 2.44 Å, all of the Fe1–Fe3 pairs at 3.52 Å, all of the Fe1–Fe2 pairs at 3.58 Å and all of the Fe2–Fe3 pairs at 3.61 Å", "energy_meV_per_magnetic_atom": -135}, {"order": "spins opposed in none of the Fe1–Fe1 pairs at 2.36 Å, none of the Fe2–Fe2 pairs at 2.44 Å, none of the Fe1–Fe3 pairs at 3.52 Å, all of the Fe1–Fe2 pairs at 3.58 Å and all of the Fe2–Fe3 pairs at 3.61 Å", "energy_meV_per_magnetic_atom": 0}]}, "ground_state": {"method": "r²SCAN", "program": "dft", "energy_above_hull_meV_per_atom": 15}, "notes_on_the_results": {"notes": ["By their coarse meshes of k-points, the list's energies can be several meV off.", "Spins are opposed in all of the Fe1–Fe1 pairs at 2.44 Å and in all of the Fe2–Fe2 pairs at 2.52 Å. The pairs that N bridges at over 140° are Fe–N–Fe at 3.61 Å (156 to 161°), all opposed; and Fe–N–Fe at 3.77 Å (148°), all parallel.", "This is the lowest state found from 51 collinear starts. The list's distances and energies, per Fe, are from rougher runs with fewer k-points, on the structure relaxed from parallel spins. With the two compared states relaxed and with the full k-points, this state lies 204 meV per Fe below the state that parallel spins led to. Some spins of a parallel start turned over by themselves, so there is no relaxed parallel state to compare with. The list leaves out further states, from −131 up.", "The ground state's bands, in r²SCAN, touch or overlap only slightly, and that functional can close a real gap."]}}